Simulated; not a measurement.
{"formula": "Sr3TeO6", "space_group": "P-1", "property": "Bader charges", "method": {"name": "r²SCAN, with Bader's analysis of the density", "program": "our DFT code", "known_error": "In our tests on over 100 crystals, our DFT code's and VASP's mean charges of an element differed by 0.01 e in the median, and by about 0.3 e at most, in perchlorates, where our DFT code's match a calculation with all the electrons."}, "notes": ["Sites are numbered by element in the order of the structure's list, and are given only where an element's atoms differ by 0.05 e or more.", "A Bader charge is not an oxidation state: in a salt it's usually smaller, and in an alloy it also counts how the atoms share the space.", "Our own script averages the atoms' charges, and gives any maximum of the density on a bond between two like atoms of a non-metal or metalloid to those atoms.", "The values leave out spin–orbit coupling.", "The remaining notes are on the crystal's structure and ground state.", "The gap in r²SCAN is typically 20 to 30% too narrow, by our tests."], "values": {"mean_charges_e": {"Sr": 1.62, "Te": 3.39, "O": -1.38}, "charges_of_unlike_sites_e": {"Te1": 3.43, "Te2": 3.38, "Te3": 3.39, "Te4": 3.36, "Te5": 3.43, "Te6": 3.38, "Te7": 3.36, "Te8": 3.39}, "mean_basin_volumes_Å3": {"Sr": 16.4, "Te": 8.4, "O": 14.5}}, "structure": {"cell": {"a": 11.736, "b": 11.768, "c": 11.78, "alpha": 119.79, "beta": 119.68, "gamma": 90.3}, "sites": [["Sr", "2i", 0.0797, 0.3708, 0.2419], ["Sr", "2i", 0.1146, 0.3697, 0.7267], ["Sr", "2i", 0.1293, 0.9242, 0.2856], ["Sr", "2i", 0.138, 0.8669, 0.7239], ["Sr", "2i", 0.2144, 0.2685, 0.9973], ["Sr", "2i", 0.2746, 0.7337, 0.4662], ["Sr", "2i", 0.2763, 0.7787, 0.0563], ["Sr", "2i", 0.2774, 0.2802, 0.4982], ["Sr", "2i", 0.352, 0.1179, 0.7404], ["Sr", "2i", 0.3616, 0.1278, 0.2047], ["Sr", "2i", 0.3759, 0.6495, 0.7668], ["Sr", "2i", 0.3835, 0.609, 0.2235], ["Te", "1a", 0, 0, 0], ["Te", "1b", 0, 0, 0.5], ["Te", "1c", 0, 0.5, 0], ["Te", "1d", 0.5, 0, 0], ["Te", "1e", 0.5, 0.5, 0], ["Te", "1f", 0.5, 0, 0.5], ["Te", "1g", 0, 0.5, 0.5], ["Te", "1h", 0.5, 0.5, 0.5], ["O", "2i", 0.0075, 0.6795, 0.1504], ["O", "2i", 0.0816, 0.3575, 0.4569], ["O", "2i", 0.0904, 0.8693, 0.0233], ["O", "2i", 0.1026, 0.0408, 0.9301], ["O", "2i", 0.1103, 0.6082, 0.4826], ["O", "2i", 0.1125, 0.1304, 0.5087], ["O", "2i", 0.1138, 0.5762, 0.9628], ["O", "2i", 0.1153, 0.1014, 0.725], ["O", "2i", 0.1259, 0.8912, 0.4971], ["O", "2i", 0.1391, 0.6008, 0.7291], ["O", "2i", 0.1482, 0.1467, 0.2162], ["O", "2i", 0.1655, 0.5056, 0.1722], ["O", "2i", 0.3276, 0.4888, 0.4823], ["O", "2i", 0.3353, 0.8318, 0.3369], ["O", "2i", 0.3392, 0.3964, 0.958], ["O", "2i", 0.3561, 0.8995, 0.9817], ["O", "2i", 0.3789, 0.108, 0.5235], ["O", "2i", 0.3931, 0.8769, 0.7666], ["O", "2i", 0.3951, 0.4424, 0.7816], ["O", "2i", 0.3998, 0.129, 0.9891], ["O", "2i", 0.4078, 0.3796, 0.2699], ["O", "2i", 0.443, 0.6615, 0.0608], ["O", "2i", 0.4803, 0.0087, 0.332], ["O", "2i", 0.4982, 0.6653, 0.4975]], "relaxed_in": "r²SCAN", "starting_structure": "a measured one from the Crystallography Open Database"}, "ground_state": {"method": "r²SCAN", "program": "our DFT code", "energy_above_hull_meV_per_atom": 0, "magnetic_order": "none"}, "run_times": {"this_property": ["Our DFT code, r²SCAN single point with Bader charges (80 atoms, 60 k-points): 2.9 min on 16 vCPUs (AMD EPYC)."]}}